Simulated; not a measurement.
{"material": "amorphous Al₆₀P₂₈B₁₂ oxide", "family": "silicate glasses and oxynitrides", "design": {"base": "Al", "second": "P", "second_percent": 28, "third": "B", "third_percent": 12, "fourth": null, "fourth_percent": 0, "nitrogen": 0}, "nominal_atomic_percent": {"Al": 21.58, "B": 4.32, "O": 64.03, "P": 10.07}, "method": "One cell of this glass, which learned potentials quenched from the melt and DFT then relaxed. One cell's values scatter about the glass's. Springs kept the hot anions from pairing. So fast a quench leaves more disorder than a real glass has, and the composition may really crystallise or unmix. VASP then calculated the cells in r²SCAN+rVV10 at one k-point, without spin. A cell counts as relaxed if no force is over 0.15 eV/Å. A learned potential proposes how the ions follow a strain or a field, and directions in which it slides are pinned. That can leave one cell's modulus a fifth too high. The moduli are Voigt's averages, an upper bound. Neighbours are counted within 1.32 times the cation's usual distance to its three nearest anions, and their means are over the cations. The mean bond length averages each kind of bond's median. The formation energy is from the elements' crystals and molecules, whose runs had their own cutoff and k-meshes, with no correction. The electrons' responses are plain r²SCAN's. The spectrum is of independent electrons on a finer mesh, with the empty bands raised by HSE06's shift. Tauc's line is fitted where α is 30,000 to 200,000 per cm, and no gap is given where it ends well below the cells' lowest transitions. The index is at 633 nm, from ε∞ in a finite field, with that spectrum's dispersion.", "check_against_measurements": {"summary": "Against measurements on dense films and bulk glasses of oxides and oxynitrides, this method's mean error, and its root-mean-square error in a change, were: density 1% low and 5% (45 cases); Young's modulus 18% low and 21% (29 cases); index 1% high and 3% (34 cases); dielectric constant κ 3% low and 37% (76 cases); Tauc gap 13% low and 23% (31 cases, and 1 with no value). Over amorphous materials of all sorts, they were 1% high and 2% for 50 bond lengths, and 1% high and 13% for 53 coordination numbers. No formation energy or thermal conductivity was compared.", "properties": {"density": {"bar": "met", "least_change_taken_as_resolved": "12%"}, "Young's modulus": {"bar": "missed, with an error in a change of 21% (23% among films), against a bar of 11% and 64% for predicting no change", "least_change_taken_as_resolved": "26%"}, "refractive index": {"bar": "missed, with an error in a change of 4.1% among films, against a bar of 3.5% and 19% for predicting no change", "least_change_taken_as_resolved": "7%"}, "dielectric constant κ": {"bar": "missed, with an error in a change of 37% (45% among films), against a bar of 15% and 90% for predicting no change", "least_change_taken_as_resolved": "57%"}, "Tauc gap": {"bar": "missed, with an error in a change of 23%, against a bar of 9% and 39% for predicting no change", "least_change_taken_as_resolved": "26%"}, "mean bond length": {"bar": "missed, with an error in a change of 2.7% among films, against a bar of 2% and 22% for predicting no change", "least_change_taken_as_resolved": "4%"}, "mean coordination number": {"bar": "missed, with an error in a change of 13% (15% among films), against a bar of 10% and 69% for predicting no change", "least_change_taken_as_resolved": "17%"}}}, "atoms_in_the_cell": {"Al": 21, "B": 5, "O": 64, "P": 10}, "density_g_per_cm3": 2.507, "youngs_modulus_gpa": 83.404, "mean_coordination": 4.056, "mean_bond_length_angstrom": 1.666, "formation_energy_ev_per_atom": -2.877, "bulk_modulus_gpa": 56.339, "shear_modulus_gpa": 33.275, "failures": [], "structure_from_the_learned_potential": {"cubic_cell_side_angstrom": 10.87, "positions_angstrom": {"Al": [[3.364, 1.66, 3.3], [1.593, 5.138, 5.282], [2.109, 5.481, 2.561], [6.543, 1.907, 4.027], [0.697, 3.208, 3.552], [6.404, 8.149, 5.033], [8.515, 5.346, 7.309], [6.621, 5.799, 9.815], [3.387, 5.032, 10.248], [9.484, 2.123, 10.234], [0.808, 0.003, 3.525], [4.665, 6.75, 1.068], [5.348, 0.761, 7.566], [4.6, 4.312, 4.502], [0.348, 2.102, 6.276], [7.063, 8.485, 9.294], [1.215, 8.798, 7.563], [3.907, 7.704, 8.432], [2.331, 8.544, 1.636], [2.626, 0.466, 0.68], [9.612, 5.798, 4.116]], "B": [[8.262, 2.795, 6.268], [10.472, 10.35, 6.139], [2.454, 3.138, 1.128], [10.26, 4.945, 9.663], [5.985, 6.748, 7.314]], "O": [[1.617, 7.254, 2.798], [1.339, 7.959, 0.266], [6.819, 7.454, 3.498], [9.975, 0.308, 3.028], [1.152, 1.94, 7.838], [9.668, 5.431, 8.571], [10.171, 7.483, 3.832], [1.788, 10.273, 1.82], [7.765, 1.673, 2.804], [4.005, 8.188, 1.714], [7.727, 9.068, 5.719], [6.84, 4.037, 9.792], [10.087, 3.723, 10.184], [3.114, 1.957, 1.551], [3.955, 8.727, 9.897], [5.75, 7.972, 8.115], [9.224, 10.81, 6.581], [6.113, 0.24, 4.268], [1.273, 10.375, 8.336], [6.047, 5.037, 3.901], [1.61, 1.607, 3.558], [4.797, 2.64, 3.802], [3.244, 5.674, 1.221], [4.924, 9.108, 5.058], [6.249, 9.796, 10.155], [1.121, 9.222, 4.069], [1.852, 1.071, 10.14], [2.319, 5.125, 6.886], [7.456, 7.191, 10.325], [9.407, 1.566, 0.99], [9.935, 2.794, 3.12], [6.957, 5.927, 8.009], [4.427, 0.542, 6.091], [7.245, 2.593, 5.437], [0.296, 5.8, 10.396], [2.511, 6.471, 9.49], [10.38, 0.91, 9.381], [7.867, 3.556, 7.514], [4.472, 6.183, 7.549], [6.186, 6.774, 5.985], [6.167, 5.976, 1.645], [10.838, 9.104, 6.382], [1.302, 6.944, 5.262], [4.924, 6.022, 10.283], [0.468, 7.752, 8.793], [2.822, 8.363, 7.317], [0.362, 0.451, 5.491], [8.3, 5.514, 2.957], [6.875, 0.007, 7.232], [9.11, 5.492, 5.725], [4.436, 0.029, 8.818], [1.097, 3.371, 5.324], [4.505, 4.066, 6.239], [5.811, 2.334, 8.195], [8.306, 9.083, 8.191], [7.942, 1.883, 9.408], [9.547, 2.549, 6.231], [3.764, 4.145, 8.675], [3.692, 0.021, 3.794], [0.409, 5.066, 3.718], [3.021, 5.021, 4.078], [1.682, 3.764, 2.099], [2.613, 3.573, 10.787], [4.234, 10.748, 0.414]], "P": [[4.786, 10.593, 4.832], [1.119, 7.04, 9.944], [4.742, 10.032, 10.044], [3.735, 4.816, 7.333], [8.011, 9.911, 6.946], [7.066, 2.937, 8.773], [6.852, 6.004, 3.011], [9.26, 1.564, 2.495], [0.961, 0.849, 8.918], [0.774, 7.754, 4.087]]}}, "structure_relaxed_by_dft": {"cubic_cell_side_angstrom": 10.898, "positions_angstrom": {"Al": [[3.371, 1.669, 3.314], [1.599, 5.156, 5.299], [2.124, 5.493, 2.574], [6.57, 1.918, 4.045], [0.705, 3.217, 3.571], [6.4, 8.169, 5.051], [8.527, 5.36, 7.328], [6.624, 5.807, 9.813], [3.396, 5.041, 10.279], [9.51, 2.145, 10.266], [0.815, 0.004, 3.527], [4.673, 6.754, 1.078], [5.378, 0.763, 7.585], [4.614, 4.325, 4.522], [0.367, 2.1, 6.292], [7.083, 8.495, 9.312], [1.221, 8.828, 7.582], [3.901, 7.74, 8.445], [2.328, 8.561, 1.636], [2.644, 0.469, 0.682], [9.635, 5.794, 4.127]], "B": [[8.311, 2.801, 6.281], [10.499, 10.368, 6.142], [2.461, 3.148, 1.136], [10.274, 4.976, 9.685], [5.968, 6.758, 7.328]], "O": [[1.61, 7.261, 2.792], [1.353, 7.974, 0.259], [6.839, 7.463, 3.53], [10.021, 0.326, 3.013], [1.17, 1.908, 7.853], [9.671, 5.471, 8.598], [10.197, 7.475, 3.847], [1.806, 10.299, 1.823], [7.806, 1.669, 2.839], [4.003, 8.196, 1.708], [7.722, 9.07, 5.751], [6.847, 4.054, 9.787], [10.103, 3.749, 10.199], [3.123, 1.959, 1.562], [3.953, 8.754, 9.912], [5.754, 7.989, 8.138], [9.236, 10.816, 6.567], [6.125, 0.257, 4.287], [1.248, 10.384, 8.391], [6.054, 5.048, 3.903], [1.615, 1.615, 3.568], [4.81, 2.647, 3.828], [3.256, 5.675, 1.233], [4.942, 9.152, 5.069], [6.251, 9.785, 10.183], [1.087, 9.236, 4.051], [1.862, 1.061, 10.168], [2.326, 5.15, 6.902], [7.488, 7.184, 10.316], [9.422, 1.619, 1.001], [9.972, 2.804, 3.139], [6.956, 5.933, 8.002], [4.449, 0.541, 6.118], [7.293, 2.593, 5.45], [0.301, 5.828, 10.412], [2.526, 6.488, 9.521], [10.419, 0.938, 9.419], [7.899, 3.569, 7.537], [4.47, 6.198, 7.604], [6.128, 6.792, 5.989], [6.184, 6.014, 1.666], [10.875, 9.124, 6.401], [1.317, 6.966, 5.255], [4.94, 6.022, 10.326], [0.496, 7.764, 8.808], [2.828, 8.397, 7.323], [0.364, 0.448, 5.498], [8.311, 5.526, 2.973], [6.9, 0.015, 7.235], [9.118, 5.486, 5.736], [4.477, 0.021, 8.838], [1.112, 3.379, 5.344], [4.512, 4.105, 6.262], [5.845, 2.338, 8.201], [8.312, 9.122, 8.21], [7.97, 1.907, 9.431], [9.597, 2.551, 6.276], [3.757, 4.154, 8.695], [3.701, 0.035, 3.823], [0.41, 5.071, 3.739], [3.03, 5.031, 4.094], [1.692, 3.774, 2.117], [2.62, 3.585, 10.82], [4.246, 10.775, 0.398]], "P": [[4.803, 10.636, 4.851], [1.134, 7.059, 9.967], [4.754, 10.049, 10.063], [3.735, 4.835, 7.36], [8.023, 9.935, 6.957], [7.092, 2.947, 8.785], [6.866, 6.022, 3.029], [9.292, 1.583, 2.506], [0.964, 0.842, 8.95], [0.77, 7.764, 4.082]]}}, "run_times": ["melt and quench on the learned potential PET-MAD-S 1.6 (with VASP's single points, to correct its pressure), 6 runs (100 atoms): 6,182 to 11,534 s each on 4 vCPUs (AMD EPYC).", "r²SCAN+rVV10 relaxation in VASP, 6 runs (100 atoms): 231 to 544 s each on 16 vCPUs (AMD EPYC, Intel Xeon).", "r²SCAN response to a field in VASP, 4 runs (100 atoms): 607 to 1,671 s each on 16 vCPUs (AMD EPYC, Intel Xeon).", "r²SCAN+rVV10 force constants in VASP, 4 runs (100 atoms): 357 to 734 s each on 16 vCPUs (AMD EPYC, Intel Xeon).", "r²SCAN+rVV10 elastic constants in VASP, 6 runs (100 atoms): 595 to 1,905 s each on 16 vCPUs (AMD EPYC, Intel Xeon).", "HSE06 levels in VASP, 4 runs (100 atoms): 99 to 149 s each on 16 vCPUs (AMD EPYC, Intel Xeon).", "r²SCAN optical spectrum in VASP, 4 runs (100 atoms): 393 to 550 s each on 16 vCPUs (AMD EPYC, Intel Xeon)."]}